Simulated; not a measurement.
{"material": "amorphous Zr₈₈Y₁₂ oxynitride with 23% N", "nominal_atomic_percent": {"N": 14.61, "O": 48.9, "Y": 4.38, "Zr": 32.12}, "how_its_cells_were_made": "The learned potential PET-MAD-S 1.6 cooled 6 melts of about 98 atoms (starting temperature 3500 to 4200 K) at 92 to 270 K/ps, with its pressure corrected to DFT's, to 45% of their starting temperature, and then to 300 K in a few ps. VASP, in r²SCAN+rVV10 without spin, then relaxed each glass's atoms and volume at 0 K. Springs kept the hot anions from pairing. So fast a quench leaves more disorder than a real glass has, and the composition may really crystallise or unmix.", "cell": "Number 2 of 6. One cell's values scatter about the glass's.", "atoms_in_the_cell": {"N": 15, "O": 49, "Y": 5, "Zr": 32}, "structure": {"method": "A learned potential's quench, last relaxed in r²SCAN+rVV10 by our DFT code.", "cubic_cell_side_angstrom": 10.96, "positions_angstrom": {"N": [[5.22, 4.09, 9.92], [2.11, 7.63, 6.3], [2.35, 1.38, 0.11], [1.09, 6.04, 8.62], [9.92, 2.29, 4.68], [1.32, 2.63, 3.1], [9.58, 4.46, 9.24], [2.64, 2.24, 8.36], [2.41, 4.36, 10.22], [8.84, 8.55, 4.7], [0.48, 3.75, 6.86], [6.23, 0.38, 6.38], [4.08, 9.49, 1.27], [6.53, 6.25, 4.88], [4.05, 7.03, 8.64]], "O": [[5.61, 4.19, 7.43], [0.31, 9.76, 4.97], [3.51, 7.64, 3.94], [2.04, 10.6, 3.24], [10.59, 8.41, 8.59], [8.51, 10.49, 9.91], [4.21, 2.58, 5.39], [5.43, 8.67, 6.61], [3.81, 3.51, 1.42], [5.13, 0.88, 0.33], [8.67, 6.23, 2.15], [6.7, 9.0, 1.56], [10.2, 6.74, 6.68], [6.65, 3.06, 4.39], [6.15, 3.91, 2.14], [9.35, 8.7, 1.33], [9.32, 0.18, 6.63], [1.04, 5.34, 4.46], [10.75, 1.74, 8.71], [0.18, 10.69, 10.49], [5.69, 9.67, 9.29], [9.14, 3.64, 2.41], [5.25, 1.32, 8.69], [7.63, 0.83, 1.16], [8.31, 7.75, 9.87], [3.42, 6.5, 1.29], [7.71, 2.25, 9.77], [10.54, 6.74, 10.76], [8.05, 8.6, 7.06], [3.3, 10.4, 5.98], [3.04, 4.86, 6.63], [4.54, 1.14, 2.86], [8.01, 2.93, 7.14], [5.64, 7.29, 10.81], [7.42, 5.27, 10.84], [10.92, 3.07, 0.16], [2.06, 8.16, 10.37], [10.07, 0.09, 2.88], [7.78, 5.99, 7.82], [7.25, 0.1, 3.82], [0.92, 10.1, 7.62], [9.07, 5.2, 4.65], [3.8, 5.02, 3.83], [1.09, 1.31, 5.99], [5.51, 9.31, 3.82], [6.16, 6.42, 2.14], [3.11, 9.98, 8.93], [0.95, 5.2, 1.64], [0.96, 7.86, 3.16]], "Y": [[9.59, 1.37, 10.64], [8.41, 1.7, 3.14], [9.55, 4.85, 0.62], [6.51, 7.75, 8.48], [4.45, 6.45, 5.67]], "Zr": [[7.62, 7.36, 0.84], [6.91, 9.68, 5.34], [2.29, 9.15, 4.87], [6.15, 2.48, 6.29], [9.88, 2.15, 6.75], [4.92, 8.0, 2.44], [7.29, 4.12, 8.93], [10.02, 9.36, 6.63], [3.81, 5.03, 8.57], [2.18, 6.22, 3.06], [8.29, 6.73, 5.78], [0.57, 0.93, 4.07], [1.74, 3.18, 1.14], [1.82, 8.3, 8.21], [0.6, 3.78, 8.99], [5.18, 5.09, 0.74], [4.71, 10.47, 7.4], [7.39, 5.11, 3.37], [1.05, 5.77, 6.49], [2.4, 2.73, 6.42], [4.11, 8.59, 10.31], [4.64, 3.17, 3.41], [4.04, 2.32, 10.12], [3.13, 0.26, 1.69], [1.5, 0.51, 9.04], [9.71, 6.43, 8.72], [6.67, 0.51, 10.01], [10.6, 3.97, 3.84], [1.6, 6.25, 10.79], [6.12, 10.79, 2.2], [9.91, 9.11, 10.41], [10.15, 8.98, 3.22]]}}, "density": {"method": "The volume that VASP's r²SCAN+rVV10 gave after the learned potential's quench.", "known_error": "It was 4% from the measured density (root mean square) in 45 oxide glasses and dense films.", "g_per_cm3": 5.5}, "thermal_conductivity": {"method": "Calculated by the harmonic theory of Allen and Feldman, in r²SCAN+rVV10 without spin, by our plane-wave PAW DFT code. That relaxed the cell's atoms again at its volume, to 0.003 eV/Å, and found its force constants by perturbation theory, at 500 eV and Γ. They were interpolated to 4×4×4 wavevectors, with the long-ranged forces of the Born charges. A mode's diffusivity sums its couplings to the others by the heat flux, and we gave that sum's delta function a Gaussian's standard deviation of 1.1 meV, which is four spacings of the lower half of the modes. The modes have Bose–Einstein statistics, and the structure is frozen at every temperature. Anharmonicity, the long free paths of sound waves, any electrons' heat and a film's interfaces are left out.", "known_error": "It usually reads low, and it failed its check on films. For about 55 bulk oxide glasses at room temperature, it gave a median 0.8 of the measured value, and 0.65 to 1.1 for eight in ten. About a quarter of those were measured as diffusivities, which we multiplied by our own heat capacities. For 19 oxide and nitride films the median was 0.8 too, but that range was 0.5 to 1.6, and it predicted the changes between one laboratory's films no better than assuming none. In–Zn and In–Ga–Zn oxides read 0.45 to 0.75, and no oxide of Hf or Zr could be checked. Other temperatures are nearly unchecked, and the cold values can be much lower still, as Si₃N₄'s was at 100 K.", "at_300_k_w_per_m_k": 1.02, "along_x_y_and_z_at_300_k_w_per_m_k": [0.991, 1.04, 1.02], "by_temperature_w_per_m_k": {"100 K": 0.494, "150 K": 0.702, "200 K": 0.847, "250 K": 0.947, "300 K": 1.02, "400 K": 1.1, "500 K": 1.15, "600 K": 1.18}}, "dielectric_response": {"method": "Perturbation theory in r²SCAN+rVV10 by our DFT code, on a shifted 2×2×2 mesh, with the ions' part from the harmonic modes at Γ. One soft mode can dominate that part in a cell.", "known_error": "These weren't themselves checked against measurements. In 356 oxide cells both constants were a median 2% above those of a method in VASP, whose static constant erred by about 25% against measured oxides. That one was 1.6 to 1.8 times too high for five of nine films with much La or Zr, and only 0.4 to 0.6 of the four highest measured constants, those of Nb₂O₅, SrTa₂O₆, LaLuO₃ and a bismuth borate.", "electronic_dielectric_constant": 5.47, "static_dielectric_constant": 25.4, "mean_born_charges_e": {"N": -3.34, "O": -2.7, "Y": 4.08, "Zr": 5.06}}, "notes_on_the_results": {"remarks": ["4 of the 6 melts showed Bragg peaks at first, and ended amorphous only when cooled again, faster."]}, "run_times": ["r²SCAN+rVV10 relaxation, perturbation theory with a field and Allen–Feldman sums in our DFT code (101 atoms): 558 s on 16 vCPUs (AMD EPYC)."]}